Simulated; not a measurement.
{"material": "amorphous SiO₂/largely crystalline HfO₂ with an oxide layer of 75% Tc and 25% Ba", "family": "dipole layers between amorphous silica and largely crystalline hafnia", "design": {"dopant": "Tc", "codopant": "Ba", "share": 25}, "added_cations_1e14_per_cm2": {"Ba": 1.81, "Tc": 5.44}, "method": "Learned potentials made this structure. NEP89 quenched the two films, and PET-MAD relaxed them, and then, with every mass set to 25 u, melted the middle of the stack at 5000 K, held it at 3200 K for 4.5 ps, cooled it to 1400 K in 9 ps and then to 100 K, and relaxed it. r²SCAN at 500 eV (PAW, Γ point, dipole correction) then relaxed it for up to 12 steps, towards 0.12 eV/Å. Atoms tagged 0 stayed where the potentials put them, and those tagged 2 moved as one body. The undoped stacks' and crystalline oxides' values were calculated beforehand in the DFT code, with the same PAW files. A threshold shift is the vacuum step of a blank, which is the same stack with a layer of HfO₂, less this stack's. In trials with Tc alone, no chain of bonds joined the silica to the hafnia in 8 of 11 cells. The shift of such a cell is that of two separate faces with the oxide between them, and not of a bonded gate stack.", "check_against_measurements": "This method missed its check: for six elements, differences between mean shifts were 0.32 V off, where 0.25 was allowed and predicting no change gives 0.44. That supports a large change's direction, and not its size. The other quantities are unchecked. No measured shift was compared for Ba. No measured shift was compared for Tc.", "limits": "There is no silicon channel, gate metal or fixed charge, and the layer was put at the interface by hand. The potentials have no explicit long-range electrostatics. PET-MAD's energies favour large dipoles more than r²SCAN's do, so it probably exaggerates differences between layers. The slab's free faces can set its gap. The melt's height is fixed by an assumed volume for each oxide, which the added thickness mostly repeats.", "note": "This is one small glass. Its step scatters from glass to glass by 0.6 to 1.2 V, depending on the layer, so only the mean of many is a prediction. A state's shares are as the DFT code divides it among the atoms, and another division would give other shares.", "zero_of_the_shifts": "The blank only adds HfO₂ to HfO₂, which should shift nothing, yet its vacuum step lies 0.26 ± 0.05 V from that of the stack with no layer, for an unknown cause. So the zero of these shifts is unsure by about that much, and those from the blank were mostly more negative than the measured ones.", "r2SCAN": {"vacuum_step_hafnia_less_silica_eV": -0.738, "slab_gap_eV": 1.85, "highest_filled_state_shares": {"O": 0.96, "Si": 0.0, "Hf": 0.04, "Tc": 0.0, "Ba": 0.0}, "lowest_empty_state_shares": {"O": 0.46, "Si": 0.0, "Hf": 0.03, "Tc": 0.5, "Ba": 0.01}, "threshold_shift_V": -1.186, "largest_force_left_eV_per_angstrom": 0.091, "dopants": {"Ba": {"effective_coordination_number": 6.96, "oxygen_bond_angstrom": 2.751, "share_of_its_oxygens_on_Si": 0.0, "share_of_its_oxygens_on_Hf": 0.36}, "Tc": {"effective_coordination_number": 4.17, "oxygen_bond_angstrom": 1.738, "share_of_its_oxygens_on_Si": 0.08, "share_of_its_oxygens_on_Hf": 0.35}}, "Si_O_Si_bridges": 47, "oxygens_on_one_Si": 2, "O_O_bonds": 0}, "structure_from_the_learned_potentials": {"cell_angstrom": [10.5, 10.5, 32.0], "elements": "O O O O O Si O Si O O O O Si O Si O Si O Si O O O O Si O Si Si Si O Si O O O Si O Si Si O Si Si O O Si O O Si O Si O O O O O O O Si Si O O O O Si O O O O O O Si O O Si O O O O Hf O Hf Hf Hf Hf O O O O O O O Hf O O O O O O Hf O Hf Hf O O O O O O Hf O O O O Hf O Hf O O O Hf O Hf O O O O Hf O O O O O Hf Hf Hf O O Hf Hf O O Hf O Hf Hf Hf O O O Tc O O O O O O O O O Ba O Tc O O O O Tc Tc O O O O Tc O Ba O Tc", "tags": "1110100010101001100111111110100100011111110100100011001110100000010000101121112222212122212111212212111121221121212122222211221222121111121121121111111111111111111111111111111", "positions_angstrom": [[4.302, 1.655, 10.697], [2.189, 7.75, 10.085], [6.057, 5.44, 11.668], [7.817, 4.798, 8.224], [8.727, 6.955, 18.829], [1.522, 1.25, 6.473], [5.402, 3.393, 7.967], [4.64, 0.647, 6.604], [6.304, 10.319, 13.065], [2.52, 8.545, 5.653], [4.088, 4.719, 10.03], [1.077, 5.396, 6.954], [4.589, 0.367, 9.737], [9.558, 6.74, 8.185], [8.636, 4.002, 7.068], [9.554, 0.876, 9.48], [3.245, 7.58, 13.225], [3.071, 0.876, 6.359], [10.462, 2.067, 8.826], [4.294, 8.751, 13.568], [1.985, 8.349, 12.589], [7.645, 6.763, 10.017], [4.058, 1.015, 13.304], [9.88, 5.356, 11.694], [10.191, 1.282, 11.963], [1.106, 8.03, 11.274], [4.918, 10.246, 13.919], [1.106, 8.886, 6.37], [8.488, 5.86, 12.4], [4.436, 5.568, 5.972], [0.708, 10.421, 5.91], [0.653, 2.847, 10.066], [4.964, 9.688, 5.97], [10.241, 6.297, 6.766], [1.336, 2.779, 5.867], [6.741, 9.585, 11.696], [4.501, 5.03, 11.589], [8.199, 10.103, 11.282], [3.712, 2.122, 12.16], [9.672, 0.107, 10.923], [3.722, 6.298, 12.307], [9.513, 4.955, 10.172], [2.011, 4.146, 6.5], [0.169, 9.308, 10.895], [1.316, 8.785, 7.997], [4.153, 4.334, 8.452], [2.102, 2.304, 12.178], [5.995, 3.208, 6.443], [0.04, 7.7, 5.988], [4.352, 5.691, 7.593], [0.363, 6.63, 11.626], [10.5, 3.986, 12.357], [7.597, 3.036, 6.337], [9.241, 5.176, 6.098], [3.148, 10.116, 9.655], [0.615, 2.604, 11.662], [7.23, 6.535, 11.576], [9.753, 3.099, 7.809], [6.763, 7.994, 12.05], [5.626, 4.54, 5.578], [3.855, 8.33, 7.892], [4.02, 8.399, 6.262], [4.667, 7.1, 5.526], [5.421, 1.825, 5.838], [1.115, 1.322, 8.018], [5.7, 9.93, 10.479], [2.792, 3.655, 7.853], [5.012, 0.698, 8.188], [2.661, 8.774, 8.914], [3.067, 4.83, 5.458], [4.314, 3.63, 12.401], [8.626, 5.834, 9.154], [3.945, 0.281, 20.781], [0.631, 5.714, 20.964], [2.202, 2.026, 26.541], [2.254, 5.589, 22.908], [3.968, 9.492, 22.432], [5.685, 5.583, 22.907], [7.452, 8.423, 26.114], [2.201, 5.837, 25.019], [0.452, 8.424, 26.116], [0.452, 3.173, 26.116], [7.452, 6.95, 24.726], [9.252, 3.151, 22.414], [0.451, 9.675, 24.532], [7.328, 4.72, 17.726], [0.453, 1.702, 24.726], [5.703, 7.278, 26.54], [0.452, 4.425, 24.533], [5.739, 6.866, 21.284], [9.2, 9.717, 26.487], [2.185, 8.365, 22.463], [5.631, 0.384, 22.833], [1.576, 10.287, 17.684], [9.201, 2.026, 26.54], [2.218, 3.094, 22.648], [3.953, 8.423, 26.117], [7.451, 1.701, 24.726], [5.71, 1.554, 21.008], [5.701, 5.837, 25.018], [1.938, 7.788, 19.345], [3.992, 2.824, 20.854], [7.451, 2.718, 20.652], [7.251, 5.465, 20.909], [2.202, 7.277, 26.542], [4.087, 8.247, 20.695], [5.701, 0.588, 25.016], [9.202, 7.276, 26.541], [5.61, 8.318, 22.717], [9.183, 10.355, 22.916], [3.95, 4.423, 24.535], [0.521, 9.677, 22.29], [7.451, 9.674, 24.53], [2.302, 6.852, 21.102], [3.95, 9.673, 24.533], [7.035, 0.05, 20.713], [2.199, 9.718, 26.49], [2.201, 0.588, 25.017], [0.452, 6.951, 24.727], [9.202, 0.588, 25.015], [5.702, 2.027, 26.541], [5.701, 4.469, 26.492], [0.266, 5.343, 15.394], [7.624, 7.891, 21.27], [7.452, 3.173, 26.116], [3.952, 1.701, 24.727], [5.78, 3.034, 22.535], [3.951, 6.95, 24.73], [7.45, 4.424, 24.533], [2.199, 4.468, 26.493], [9.163, 6.481, 20.959], [9.202, 5.837, 25.017], [7.346, 9.565, 22.368], [9.187, 5.675, 22.829], [2.475, 5.353, 17.045], [2.319, 1.73, 21.12], [3.992, 4.215, 22.411], [9.201, 4.466, 26.49], [2.225, 0.44, 22.84], [7.466, 4.129, 22.419], [5.702, 9.719, 26.489], [0.524, 4.239, 22.402], [2.964, 9.439, 19.342], [3.952, 3.172, 26.117], [9.566, 1.015, 20.744], [1.156, 10.4, 14.893], [0.649, 2.892, 20.702], [10.053, 9.832, 14.992], [5.894, 6.866, 19.008], [5.594, 1.418, 18.792], [9.9, 8.815, 16.381], [1.408, 10.385, 20.454], [8.997, 0.701, 15.211], [9.182, 2.228, 18.489], [9.277, 4.427, 20.028], [7.079, 10.041, 17.556], [5.161, 10.298, 15.498], [8.738, 3.117, 15.946], [0.747, 2.349, 16.58], [2.021, 1.443, 17.281], [9.643, 8.954, 13.603], [2.377, 2.045, 18.854], [2.559, 4.05, 14.67], [4.29, 9.93, 17.911], [1.975, 5.415, 15.443], [9.256, 2.638, 20.176], [10.21, 8.235, 21.216], [3.976, 5.675, 20.966], [7.125, 7.165, 16.548], [3.427, 1.641, 16.372], [5.717, 0.516, 17.268], [2.701, 6.894, 14.638], [9.5, 9.641, 18.881], [6.337, 1.875, 16.382], [7.246, 6.4, 18.031]]}, "structure_after_r2SCAN": {"cell_angstrom": [10.5, 10.5, 32.0], "elements": "O O O O O Si O Si O O O O Si O Si O Si O Si O O O O Si O Si Si Si O Si O O O Si O Si Si O Si Si O O Si O O Si O Si O O O O O O O Si Si O O O O Si O O O O O O Si O O Si O O O O Hf O Hf Hf Hf Hf O O O O O O O Hf O O O O O O Hf O Hf Hf O O O O O O Hf O O O O Hf O Hf O O O Hf O Hf O O O O Hf O O O O O Hf Hf Hf O O Hf Hf O O Hf O Hf Hf Hf O O O Tc O O O O O O O O O Ba O Tc O O O O Tc Tc O O O O Tc O Ba O Tc", "tags": "1110100010101001100111111110100100011111110100100011001110100000010000101121112222212122212111212212111121221121212122222211221222121111121121121111111111111111111111111111111", "positions_angstrom": [[4.282, 1.708, 10.622], [2.208, 7.731, 10.072], [6.063, 5.474, 11.679], [7.817, 4.798, 8.224], [8.72, 7.416, 18.435], [1.522, 1.25, 6.473], [5.402, 3.393, 7.967], [4.64, 0.647, 6.604], [6.36, 10.409, 12.971], [2.52, 8.545, 5.653], [4.096, 4.749, 10.019], [1.077, 5.396, 6.954], [4.57, 0.381, 9.723], [9.558, 6.74, 8.185], [8.636, 4.002, 7.068], [9.556, 0.874, 9.449], [3.289, 7.66, 13.168], [3.071, 0.876, 6.359], [10.462, 2.067, 8.826], [4.358, 8.825, 13.428], [1.992, 8.39, 12.558], [7.646, 6.768, 10.01], [4.063, 1.05, 13.185], [9.886, 5.37, 11.693], [10.207, 1.261, 11.918], [1.12, 8.031, 11.251], [4.957, 10.325, 13.795], [1.106, 8.886, 6.37], [8.499, 5.898, 12.392], [4.436, 5.568, 5.972], [0.708, 10.421, 5.91], [0.634, 2.868, 10.054], [4.964, 9.688, 5.97], [10.241, 6.297, 6.766], [1.336, 2.779, 5.867], [6.754, 9.607, 11.636], [4.505, 5.071, 11.574], [8.204, 10.081, 11.167], [3.705, 2.174, 12.089], [9.686, 0.086, 10.876], [3.725, 6.345, 12.279], [9.514, 4.969, 10.176], [2.011, 4.146, 6.5], [0.186, 9.293, 10.824], [1.316, 8.785, 7.997], [4.153, 4.334, 8.452], [2.1, 2.36, 12.133], [5.995, 3.208, 6.443], [0.04, 7.7, 5.988], [4.352, 5.691, 7.593], [0.39, 6.629, 11.631], [10.467, 3.98, 12.351], [7.597, 3.036, 6.337], [9.241, 5.176, 6.098], [3.131, 10.122, 9.651], [0.601, 2.61, 11.646], [7.236, 6.567, 11.57], [9.753, 3.099, 7.809], [6.77, 8.026, 12.033], [5.626, 4.54, 5.578], [3.855, 8.33, 7.892], [4.02, 8.399, 6.262], [4.667, 7.1, 5.526], [5.421, 1.825, 5.838], [1.115, 1.322, 8.018], [5.673, 9.934, 10.452], [2.792, 3.655, 7.853], [5.012, 0.698, 8.188], [2.661, 8.774, 8.914], [3.067, 4.83, 5.458], [4.32, 3.666, 12.365], [8.626, 5.834, 9.154], [3.947, 0.722, 20.422], [0.622, 6.197, 20.615], [2.2, 2.471, 26.169], [2.271, 6.044, 22.532], [3.965, 9.934, 22.074], [5.697, 6.032, 22.529], [7.45, 8.869, 25.742], [2.198, 6.282, 24.647], [0.45, 8.87, 25.745], [0.45, 3.618, 25.744], [7.45, 7.396, 24.354], [9.277, 3.628, 22.041], [0.449, 10.12, 24.16], [7.293, 5.242, 17.246], [0.45, 2.147, 24.354], [5.701, 7.724, 26.168], [0.45, 4.87, 24.162], [5.744, 7.313, 20.913], [9.198, 10.163, 26.115], [2.17, 8.832, 22.071], [5.635, 0.826, 22.463], [1.605, 10.744, 17.344], [9.199, 2.471, 26.168], [2.223, 3.549, 22.281], [3.95, 8.869, 25.745], [7.449, 2.146, 24.354], [5.722, 1.992, 20.661], [5.699, 6.282, 24.646], [1.945, 8.2, 18.973], [3.998, 3.262, 20.495], [7.488, 3.149, 20.336], [7.263, 5.906, 20.526], [2.199, 7.722, 26.17], [4.082, 8.676, 20.354], [5.698, 1.033, 24.644], [9.199, 7.722, 26.17], [5.612, 8.761, 22.349], [9.167, 10.797, 22.557], [3.947, 4.868, 24.163], [0.503, 10.156, 21.911], [7.449, 10.12, 24.158], [2.318, 7.285, 20.745], [3.948, 10.119, 24.161], [7.05, 0.496, 20.351], [2.197, 10.164, 26.118], [2.199, 1.034, 24.645], [0.45, 7.397, 24.355], [9.2, 1.034, 24.643], [5.699, 2.473, 26.169], [5.699, 4.914, 26.12], [0.233, 5.644, 15.154], [7.617, 8.339, 20.884], [7.449, 3.618, 25.745], [3.95, 2.146, 24.355], [5.784, 3.484, 22.175], [3.949, 7.395, 24.358], [7.447, 4.869, 24.161], [2.196, 4.913, 26.121], [9.162, 6.935, 20.581], [9.2, 6.283, 24.645], [7.344, 10.002, 22.002], [9.173, 6.144, 22.449], [2.349, 5.4, 16.927], [2.324, 2.189, 20.754], [4.004, 4.656, 22.042], [9.199, 4.912, 26.118], [2.215, 0.901, 22.463], [7.473, 4.582, 22.048], [5.7, 10.164, 26.118], [0.536, 4.705, 22.033], [2.941, 9.856, 19.01], [3.95, 3.618, 25.746], [9.684, 1.483, 20.467], [1.187, 10.674, 14.56], [0.666, 3.395, 20.328], [10.094, 10.113, 14.753], [5.897, 7.334, 18.614], [5.639, 1.884, 18.458], [10.008, 9.141, 16.169], [1.428, 10.838, 20.063], [9.059, 0.993, 14.979], [9.156, 2.548, 18.171], [9.292, 4.85, 19.591], [7.115, 10.422, 17.361], [5.189, 10.427, 15.356], [8.652, 3.44, 15.678], [0.748, 2.744, 16.196], [2.036, 1.89, 16.934], [9.624, 9.172, 13.422], [2.381, 2.55, 18.48], [2.494, 4.27, 14.453], [4.321, 10.355, 17.655], [1.932, 5.588, 15.315], [9.282, 3.075, 19.828], [10.178, 8.72, 20.843], [3.992, 6.105, 20.589], [7.117, 7.73, 16.164], [3.436, 2.022, 16.008], [5.752, 0.867, 17.014], [2.799, 7.055, 14.64], [9.491, 10.14, 18.601], [6.311, 2.134, 15.972], [7.242, 6.911, 17.616]]}, "run_times": ["melt and quench of 2 cells with the learned potential PET-MAD, 64 runs (175 atoms): 2,248 to 10,662 s each on 4 vCPUs (AMD EPYC, Intel Xeon).", "r²SCAN relaxation, 127 runs (175 atoms): 218 to 2,602 s each on 16 vCPUs (AMD EPYC, Intel Xeon).", "HSE06 single point, 2 runs (175 atoms): 895 to 1,028 s each on 16 vCPUs (AMD EPYC)."]}